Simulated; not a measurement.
{"formula": "Zr2TiRh2In3", "space_group": "Amm2", "property": "plasma frequency and Fermi velocity", "method": {"name": "r²SCAN", "program": "The DFT code and BoltzTraP2 26.3.1", "known_error": "In our tests on 28 metals, its plasma frequencies missed the measured ones by 13% in the median and were mostly too high, most of all in the magnets Fe and FeSn, at 1.7 and 2.6 times the measured."}, "notes": ["BoltzTraP2 interpolated the bands from 234 irreducible k-points. The sums over the Fermi surface are at 300 K, without spin–orbit coupling. The plasma frequency is Drude's, unscreened. All electrons are taken to have one mean free path λ, which isn't calculated. Correlations that make electrons heavier are left out."], "structure": {"cell": {"a": 3.256, "b": 12.837, "c": 7.376}, "sites": [["Zr", "4d", 0, 0.2116, 0], ["Ti", "2a", 0, 0, 0.3662], ["Rh", "4e", 0.5, 0.1615, 0.2928], ["In", "2b", 0.5, 0, 0.0281], ["In", "4e", 0.5, 0.1144, 0.6712]], "relaxed_in": "r²SCAN", "starting_structure": "a calculated one from the Open Quantum Materials Database"}, "values": {"plasma_frequency_eV": 3.17, "rms_fermi_velocity_1e5_m_per_s": 4.27, "resistivity_times_mean_free_path_1e-16_ohm_m2": 22.0, "lowest_plasma_frequency_eV": 2.16, "highest_plasma_frequency_eV": 4.51, "resistivity_times_mean_free_path_along_best_axis_1e-16_ohm_m2": 11.8, "resistivity_times_mean_free_path_along_worst_axis_1e-16_ohm_m2": 42.7}, "ground_state": {"method": "r²SCAN", "program": "dft", "energy_above_hull_meV_per_atom": 20, "magnetic_order": "none"}, "notes_on_the_results": {"notes": ["The plasma frequency is 4.51 eV along a, 2.28 along b and 2.16 along c, with a root mean square of 3.17. On their own k-mesh, these sums have 0.41 states per eV and atom at the Fermi level.", "The resistivity times λ is 11.8 × 10⁻¹⁶ Ω m² along a, 35.7 along b and 42.7 along c, with a harmonic mean of 22.0."]}, "run_times": {"this_property": ["r²SCAN single point with band energies (8 atoms, 288 k-points, bands at 92 k-points): 30 s on 4 vCPUs (AMD EPYC).", "r²SCAN single point with band energies, 2 runs (8 atoms, 288 k-points): 16 s (bands at 234 k-points) and 16 s (bands at 320 k-points) on 16 vCPUs (AMD EPYC).", "BoltzTraP2, band interpolation and Boltzmann transport, 2 runs (8 atoms, 5 bands): 4 s (92 irreducible k-points) and 6 s (234 irreducible k-points) on 4 vCPUs (AMD EPYC).", "Together these used 11 vCPU-minutes."]}}